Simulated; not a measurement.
{"material": "Rh2P", "space_group": "Fm-3m (225)", "method": "Plane-wave PAW DFT in our DFT code, on a perfect, fully ordered crystal, which may really be disordered, or stable only at another pressure or temperature. The main method, r²SCAN, relaxed it at 0 K within its space group, and searched its primitive cell for a lower electronic or magnetic state. Its Fermi surface is in r²SCAN, PBEsol, LAK (the meta-GGA of Lebeda, Aschebrock and Kümmel), HSE06 and r²SCAN with spin–orbit coupling, all from that structure and any moments, with no further search. Spin–orbit coupling is left out unless it's named. The interpolated bands were cut into sheets at a row of energies, for a thermal mean at 295 K, and Chambers's formula was summed over the electrons' semiclassical orbits on them, without magnetic breakdown. Except in any section on phonons, the scattering isn't calculated. Every state is assumed to have either the same mean free path λ or the same relaxation time, whose size then cancels from the weak-field Hall coefficient.", "definitions": "The Hall tensor R is that of E = (R B) × J, and is negative for electrons. Its mean is a third of its trace. The Hall density is 1/|eR|, from that mean, and counts the carriers only for a single round pocket. ρλ is the resistivity times an equal path, and its mean is that of the mean conductivity. The Hall mobility is the size of the mean R over the mean resistivity, so in an anisotropic metal it mixes directions. It's left out where the anisotropy is extreme, or puts it above the mobility for every choice of axes. The ballistic conductance is per area of the named plane. x lies along a, y in the plane of a and b, and z at right angles to both.", "tests": "Our tests, as shares of a Hall tensor's largest component (or of 0.5e-10 m³/C, if that is more), for assumed scattering: in the main method, finer meshes and sheets moved about 4,000 metals' tensors at 0 K by a median 0.3%, about one in 100 by over 10%, and the worst by 56%. Our own sum over the triangles stands in for the orbits where the usual sheets failed, where ρλ differs over tenfold between directions, or where the tensors at 0 and 295 K lie very far apart. In PBEsol, VASP with BoltzTraP2 repeated 131 cells of up to 8 atoms within a median 2.5% for equal paths and 5% for equal times, though a tenth were over about 20% off, and the worst 73%. The finer settings moved the mean transverse magnetoresistance at 100 T nm by a median 0.3% of itself and up to 20%, where it's over 0.001%. HSE06's k-mesh is twice as coarse as the others', and neither it nor the phonons' meshes were tested.", "lab_check": "Our Hall coefficients missed their lab check, which was fixed beforehand for equal paths. In 15 nonmagnetic compounds at room temperature, two of them silicides and none an aluminide, the main method's differed from the measured ones by a median 59%, with one sign wrong, and 5 of 14 elements' signs were wrong too. For equal times the compounds' differed by 57%, with no sign wrong. With the phonons' own scattering they differed by 39%, with no sign wrong, in the 14 that gave a value. Most of the measurements are of films or were read off figures, and three doubtful ones were left out. Other studies of three of our worst misses, which we looked for only afterwards, differ from those used by up to tenfold and lie nearer to ours, so these figures may overstate our errors up to twofold.", "series": ["The P–Rh system: Hall coefficients"], "with_the_phonons'_scattering": {"method": "The linearised Boltzmann equation was solved at 295 K, at each functional's own 0 K lattice and without spin–orbit coupling, with harmonic phonons and their couplings from density-functional perturbation theory. It leaves out thermal expansion, anharmonicity, defects and all other scattering. The mean free path is ρλ over the resistivity, averaged over three axes.", "by_method": {"r²SCAN": {"Hall_coefficient_1e-10_m3_C": 2.39, "resistivity_uohm_cm": 3.88, "mean_free_path_nm": 24.8, "Hall_mobility_cm2_V_s": 62.0, "cell_lengths_A": [5.507, 5.507, 5.507]}, "PBEsol": {"Hall_coefficient_1e-10_m3_C": 2.4, "resistivity_uohm_cm": 3.81, "mean_free_path_nm": 25.0, "Hall_mobility_cm2_V_s": 63.0, "cell_lengths_A": [5.484, 5.484, 5.484]}, "RPBE": {"Hall_coefficient_1e-10_m3_C": 2.48, "resistivity_uohm_cm": 4.4, "mean_free_path_nm": 22.4, "Hall_mobility_cm2_V_s": 56.0, "cell_lengths_A": [5.576, 5.576, 5.576]}}, "the_resistivity's_lab_check": "This method missed its lab check. At room temperature the main method differed from the measured phonon-limited resistivities of 10 compounds by a factor of 1.6 on average (7 too low). Studies of one compound can differ by 70%. It differed from 16 less certain values, most of which include defects' resistance, by a factor of 1.9 on average (15 too low)."}, "Hall_coefficient_at_295_K_for_assumed_scattering_1e-10_m3_C": {"r²SCAN": {"equal_mean_free_paths": 2.45, "equal_relaxation_times": 1.9}, "PBEsol": {"equal_mean_free_paths": 2.45, "equal_relaxation_times": 1.93}, "LAK": {"equal_mean_free_paths": 2.46, "equal_relaxation_times": 1.89}, "HSE06": {"equal_mean_free_paths": 2.46, "equal_relaxation_times": 1.99}, "r²SCAN with spin–orbit coupling": {"equal_mean_free_paths": 2.46, "equal_relaxation_times": 1.91}}, "its_mean_for_equal_paths": {"sign": "All 5 methods with a value have it positive, though they share that assumption.", "range_across_methods_1e-10_m3_C": 0.01, "as_percent_of_their_mean_size": 0.41}, "from_that_mean": {"r²SCAN": {"sign": "as of holes", "Hall_density_1e22_per_cm3": 2.55, "Hall_density_per_atom": 0.354, "Hall_mobility_for_each_nm_of_path_cm2_V_s": 2.55}, "PBEsol": {"sign": "as of holes", "Hall_density_1e22_per_cm3": 2.55, "Hall_density_per_atom": 0.354, "Hall_mobility_for_each_nm_of_path_cm2_V_s": 2.55}, "LAK": {"sign": "as of holes", "Hall_density_1e22_per_cm3": 2.54, "Hall_density_per_atom": 0.353, "Hall_mobility_for_each_nm_of_path_cm2_V_s": 2.56}, "HSE06": {"sign": "as of holes", "Hall_density_1e22_per_cm3": 2.54, "Hall_density_per_atom": 0.354, "Hall_mobility_for_each_nm_of_path_cm2_V_s": 2.54}, "r²SCAN with spin–orbit coupling": {"sign": "as of holes", "Hall_density_1e22_per_cm3": 2.54, "Hall_density_per_atom": 0.353, "Hall_mobility_for_each_nm_of_path_cm2_V_s": 2.55}}, "by_band_in_r²SCAN_for_equal_paths": {"about": "The bands near the Fermi level, upwards in energy, but for those with next to no part. Two that a screw axis sticks together on a face of the zone count as one.", "bands": [{"percent_of_the_conductivity": 6.5, "part_of_the_mean_Hall_coefficient_1e-10_m3_C": 0.347}, {"percent_of_the_conductivity": 34.2, "part_of_the_mean_Hall_coefficient_1e-10_m3_C": 1.09}, {"percent_of_the_conductivity": 59.3, "part_of_the_mean_Hall_coefficient_1e-10_m3_C": 1.01}]}, "magnetoresistance": {"about": "The rise of the resistivity in a field, in % and to no finer than 0.001, for equal paths. It depends only on the field times the path. A mean is over fields and currents along x, y and z. These values have no lab check.", "transverse_mean": {"r²SCAN": {"100 T nm": 0.28, "1000 T nm": 13.0}, "PBEsol": {"100 T nm": 0.28, "1000 T nm": 13.0}, "LAK": {"100 T nm": 0.27, "1000 T nm": 13.0}, "HSE06": {"100 T nm": 0.27, "1000 T nm": 13.0}, "r²SCAN with spin–orbit coupling": {"100 T nm": 0.26, "1000 T nm": 13.0}}, "longitudinal_mean": {"r²SCAN": {"100 T nm": 0.074, "1000 T nm": 2.0}, "PBEsol": {"100 T nm": 0.074, "1000 T nm": 2.0}, "LAK": {"100 T nm": 0.073, "1000 T nm": 2.0}, "HSE06": {"100 T nm": 0.075, "1000 T nm": 2.0}, "r²SCAN with spin–orbit coupling": {"100 T nm": 0.06, "1000 T nm": 1.9}}}, "Fermi_surface": {"r²SCAN": {"rho_lambda_1e-16_ohm_m2": 9.6, "mean_speed_1e5_m_s": 9.19, "ballistic_conductance_1e15_S_m2": {"(001)": 0.8, "(110)": 0.77, "(111)": 0.782}}, "PBEsol": {"rho_lambda_1e-16_ohm_m2": 9.6, "mean_speed_1e5_m_s": 8.85, "ballistic_conductance_1e15_S_m2": {"(001)": 0.799, "(110)": 0.771, "(111)": 0.782}}, "LAK": {"rho_lambda_1e-16_ohm_m2": 9.62, "mean_speed_1e5_m_s": 9.17, "ballistic_conductance_1e15_S_m2": {"(001)": 0.8, "(110)": 0.768, "(111)": 0.78}}, "HSE06": {"rho_lambda_1e-16_ohm_m2": 9.66, "mean_speed_1e5_m_s": 10.8, "ballistic_conductance_1e15_S_m2": {"(001)": 0.794, "(110)": 0.765, "(111)": 0.778}}, "r²SCAN with spin–orbit coupling": {"rho_lambda_1e-16_ohm_m2": 9.64, "mean_speed_1e5_m_s": 9.11, "ballistic_conductance_1e15_S_m2": {"(001)": 0.798, "(110)": 0.766, "(111)": 0.778}}}, "at_0_K": {"Hall_coefficient_1e-10_m3_C": {"r²SCAN": {"equal_mean_free_paths": 2.45, "equal_relaxation_times": 1.9}}, "largest_change_of_a_component_with_finer_meshes_and_sheets_in_r²SCAN": {"equal_mean_free_paths": {"1e-10_m3_C": 0.002, "percent_of_the_largest_component": 0.1}, "equal_relaxation_times": {"1e-10_m3_C": 0.002, "percent_of_the_largest_component": 0.1}}}, "copper_calculated_likewise": {"Hall_coefficient_at_295_K_1e-10_m3_C": {"with_the_phonons'_scattering": {"r²SCAN": -0.399, "PBEsol": -0.389, "RPBE": -0.477}, "equal_mean_free_paths": {"r²SCAN": -0.357, "PBEsol": -0.358, "LAK": -0.35, "HSE06": -0.375}, "equal_relaxation_times": {"r²SCAN": -0.452, "PBEsol": -0.453, "LAK": -0.444, "HSE06": -0.472}}, "transverse_magnetoresistance_at_100_T_nm_percent": {"r²SCAN": 0.027, "PBEsol": 0.027, "LAK": 0.027, "HSE06": 0.028}}, "structure_in_r²SCAN": {"conventional_cell": {"lengths_A": [5.5073, 5.5073, 5.5073], "angles_deg": [90.0, 90.0, 90.0]}, "primitive_vectors_A": [[0.0, 2.7537, 2.7537], [2.7537, 0.0, 2.7537], [2.7537, 2.7537, 0.0]], "fractional_sites": [["Rh", 0.25, 0.25, 0.25], ["Rh", 0.75, 0.75, 0.75], ["P", 0.0, 0.0, 0.0]]}, "run_times": ["r²SCAN relaxation of the crystal, with a search for lower electronic states, in our DFT code (3 atoms): 43 s on 32 vCPUs (Intel Xeon).", "r²SCAN Fermi sheets at 295 K, with their orbits in a magnetic field, in our DFT code (3 atoms): 63 s on 16 vCPUs (Intel Xeon).", "r²SCAN Fermi sheets at 0 K, with their orbits in a magnetic field, in our DFT code, 2 runs (3 atoms): 11 to 15 s each on 16 vCPUs (AMD EPYC, Intel Xeon).", "PBEsol Fermi sheets at 295 K, with their orbits in a magnetic field, in our DFT code (3 atoms): 35 s on 16 vCPUs (AMD EPYC).", "LAK Fermi sheets at 295 K, with their orbits in a magnetic field, in our DFT code (3 atoms): 63 s on 16 vCPUs (AMD EPYC).", "HSE06 Fermi sheets at 295 K, with their orbits in a magnetic field, in our DFT code (3 atoms): 51 s on 16 vCPUs (Intel Xeon).", "r²SCAN with spin–orbit coupling Fermi sheets at 295 K, with their orbits in a magnetic field, in our DFT code (3 atoms): 47 s on 16 vCPUs (AMD EPYC).", "r²SCAN phonons and their Hall coefficient, in our DFT code (3 atoms): 128 s on 32 vCPUs (AMD EPYC).", "PBEsol relaxation of the crystal, with a search for lower electronic states, in our DFT code (3 atoms): 21 s on 32 vCPUs (AMD EPYC 9755).", "PBEsol phonons and their Hall coefficient, in our DFT code (3 atoms): 175 s on 32 vCPUs (AMD EPYC 9755).", "RPBE relaxation of the crystal, with a search for lower electronic states, in our DFT code (3 atoms): 18 s on 32 vCPUs (Intel Xeon).", "RPBE phonons and their Hall coefficient, in our DFT code (3 atoms): 183 s on 32 vCPUs (Intel Xeon)."]}